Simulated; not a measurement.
{"formula": "Ca2LaAu6", "space_group": "P6/mmm", "property": "orbital make-up of the electronic states", "method": {"name": "r²SCAN, with Löwdin's projections of the states", "program": "our DFT code", "known_error": "In our tests on 61 crystals, our DFT code and VASP agreed within 0.05 eV on a centre and 1 point on a share nine times in ten, but another choice of orbitals often changes a share by 10 to 60% of itself, and typically moves a centre by 0.1 eV, or by 0.3 for an early metal's d and 0.7 for a metal's p."}, "notes": ["Our DFT code projects the states on free atoms' orbitals, made orthogonal by Löwdin's method, and our own script averages over energy, so counts and shares are approximate.", "A shell's centre is the mean energy of the middle 80% of its filled states, over all its element's atoms, and its marks are the means around their 10% and 90% points. Its count includes its share of the bonds, so a formally empty shell has one too.", "Energies are from the Fermi level, and states are counted down to −12 eV, or −17 for La 5d. A shell may have gaps between its marks, so its centre is a mean and needn't be a level. Weight in a distant band can pull a mark far out, and the centre too.", "Densities of states are of both spins, and are converged to about 5%, except beside narrow peaks and in dips. Those at the Fermi level are averaged over about 0.1 eV, so beside a steep edge they take in its tail.", "The empty d shell of Ca is projected on for the shares, and not for the counts.", "The d shells of Ca and La are wide enough to take in part of the neighbours' states, so their weight in the filled states and at the Fermi level can be too high.", "The f shell of La is empty in the free atom, so its count is mixed in from other states, and its weight in the filled states and at the Fermi level depends much on the projection.", "These states are calculated without spin–orbit coupling, which would split Au 5d."], "caution": "Some of these results are doubtful; see the notes after them.", "values": {"filled_shells": {"La 5d": {"electrons_per_atom": 2.2, "centre_eV": -3.04, "lower_mark_eV": -6.1, "upper_mark_eV": -0.2}, "La 4f": {"electrons_per_atom": 0.2, "centre_eV": -2.55, "lower_mark_eV": -5.6, "upper_mark_eV": -0.2}, "Au 5d": {"electrons_per_atom": 9.8, "centre_eV": -4.58, "lower_mark_eV": -5.9, "upper_mark_eV": -3.2}}, "states_at_the_fermi_level_per_eV_per_atom": 0.52, "mean_states_per_eV_per_atom_in_ranges_from_the_fermi_level": {"−1.5 to 0 eV": 0.29, "−0.3 to 0 eV": 0.39, "0 to 0.3 eV": 0.56, "0 to 1.5 eV": 0.64}, "shares_at_the_fermi_level_percent": {"La 5d": 26, "Ca 3d": 15, "Au 5d": 7, "La 4f": 3, "the rest": 48}, "states_at_the_fermi_level_per_eV_per_atom_of_its_element": {"Ca 3d": 0.35, "La 5d": 1.22, "La 4f": 0.15, "Au 5d": 0.055}}, "structure": {"cell": {"a": 8.169, "c": 3.631}, "sites": [["Ca", "2c", "1/3", "2/3", 0], ["La", "1a", 0, 0, 0], ["Au", "6k", 0.3348, 0, 0.5]], "relaxed_in": "r²SCAN", "starting_structure": "a calculated one from the Alexandria database"}, "ground_state": {"method": "r²SCAN", "program": "our DFT code", "energy_above_hull_meV_per_atom": 19, "magnetic_order": "none"}, "notes_on_the_results": {"notes": ["Within 1.5 eV of the Fermi level the density of states, per eV and atom and averaged over about 0.1 eV, is highest (0.77) at +1.10 eV. Within 1.5 eV of the Fermi level it is lowest (0.21) at −1.05 eV.", "The rest of the states lies in shells that aren't named, such as most elements' outer s, or in no orbital, as between the atoms. At the Fermi level it is so large that the named shells are a poor description. Most metals' empty p shells aren't projected on, so their neighbours' counts and shares take in part of that weight."]}, "run_times": {"this_property": ["Our DFT code, r²SCAN single point with density of states, 2 runs (9 atoms, 250 k-points, 1,800-point k-mesh for the density of states): 13 to 17 s each on 16 vCPUs (AMD EPYC).", "Of these, the runs added for the analysis of the shells (methods run: r²SCAN) used 4.5 vCPU-minutes.", "Of these, the runs added for the analysis of the Fermi level (methods run: r²SCAN) used 3.5 vCPU-minutes.", "A calculation may also rest on runs that weren't added for it."]}}